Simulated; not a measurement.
{"formula": "K2ZnSi2O6", "space_group": "C222_1", "property": "electronic permittivity and Born charges", "method": {"name": "HSE06 perturbation theory, with the ions held, on the structure from r²SCAN", "program": "dft", "known_error": "In our tests of HSE06 on 19 crystals without moments, the electronic permittivity was typically 2% from the measured one, and at worst 35% too low."}, "notes": ["The indices and the reflectance, at normal incidence, hold well below the gap and above the vibrations, and the polarisability is by Clausius and Mossotti's relation. A single permittivity is a mean over directions, and the single index and the reflectance follow from the mean electronic permittivity. The principal indices are listed lowest first, and the birefringence is their spread.", "Tensors have x along a and y in the plane of a and b, and a Born tensor is that of the atom at its site's listed position, with a row for each direction of the field. An element's sites are numbered in the structure's order.", "The structure's stability wasn't tested in HSE06.", "The remaining notes are on the crystal's structure and ground state.", "The gap in r²SCAN is typically 20 to 30% too narrow, by our tests."], "structure": {"cell": {"a": 6.297, "b": 9.543, "c": 10.438}, "sites": [["K", "8c", 0.1089, 0.1736, 0.4248], ["Zn", "4b", 0, 0.8057, 0.25], ["Si", "8c", 0.1528, 0.4835, 0.637], ["O", "4a", 0.4844, 0, 0], ["O", "4b", 0, 0.451, 0.25], ["O", "8c", 0.1385, 0.0794, 0.8765], ["O", "8c", 0.2006, 0.3208, 0.6644]], "relaxed_in": "r²SCAN", "starting_structure": "a measured one from the Crystallography Open Database"}, "values": {"electronic_permittivity": 2.48, "refractive_index": 1.58, "principal_refractive_indices": [1.565, 1.581, 1.582], "birefringence": 0.017, "reflectance_below_the_gap": 0.05, "electronic_polarisability_Å3_per_formula_unit": 12.4, "electronic_permittivity_tensor": [[2.45, 0, 0], [0, 2.5, 0], [0, 0, 2.5]], "born_charges_e": [{"site": "K", "mean": 1.2, "tensor": [[1.25, 0.1, -0.06], [0.11, 1.17, 0.02], [-0.03, 0.01, 1.2]]}, {"site": "Zn", "mean": 2.0, "tensor": [[1.93, 0, -0.27], [0, 2.26, 0], [-0.03, 0, 1.83]]}, {"site": "Si", "mean": 3.01, "tensor": [[2.76, 0.21, -0.45], [0.18, 2.97, -0.2], [0, -0.01, 3.3]]}, {"site": "O1", "mean": -1.78, "tensor": [[-1.48, 0, 0], [0, -1.21, -0.23], [0, -0.18, -2.64]]}, {"site": "O2", "mean": -1.72, "tensor": [[-1.75, 0, -0.92], [0, -1.35, 0], [-0.9, 0, -2.06]]}, {"site": "O3", "mean": -1.77, "tensor": [[-1.9, 0.58, -0.15], [0.58, -1.83, 0.16], [-0.23, 0.21, -1.57]]}, {"site": "O4", "mean": -1.7, "tensor": [[-1.46, -0.18, 0.18], [-0.11, -2.15, 0.3], [0.15, 0.32, -1.49]]}]}, "ground_state": {"method": "r²SCAN", "program": "dft", "energy_above_hull_meV_per_atom": 0, "magnetic_order": "none"}, "run_times": {"this_property": ["HSE06 single point (22 atoms, 8 k-points): 16 s on 16 vCPUs (AMD EPYC).", "HSE06 DFPT permittivity and Born charges with their ground state (22 atoms, 8 k-points, further k-points of its own for the field's response): 57 s on 16 vCPUs (AMD EPYC).", "Together these used 19 vCPU-minutes."]}}